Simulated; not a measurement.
{"formula": "LaTa3O9", "space_group": "Pnma", "property": "dielectric response", "method": {"name": "r²SCAN perturbation theory, at 0 K", "program": "dft", "known_error": "In our tests against measurements, in r²SCAN, electronic permittivities over 5, in transition metals' compounds, were typically 16% too high (12 crystals)."}, "notes": ["The indices and the reflectance, at normal incidence, hold well below the gap and above the vibrations, and the polarisability is by Clausius and Mossotti's relation. A single permittivity is a mean over directions, and the single index and the reflectance follow from the mean electronic permittivity. The principal indices are listed lowest first, and the birefringence is their spread.", "Tensors have x along a and y in the plane of a and b, and a Born tensor is that of the atom at its site's listed position, with a row for each direction of the field. An element's sites are numbered in the structure's order.", "The listed frequencies are harmonic, at Γ and transverse, with each degenerate set given once. Stability away from Γ wasn't calculated.", "The values leave out spin–orbit coupling.", "The remaining notes are on the crystal's structure and ground state.", "In a wide-gap oxide of Ti, V, Nb, Ta, Mo or W, the gap in r²SCAN is typically 0 to 15% below the measured edge of absorption, by our tests."], "caution": "Some of these results are doubtful; see the notes after them.", "structure": {"cell": {"a": 6.589, "b": 7.685, "c": 12.528}, "sites": [["La", "4c", 0.0486, 0.25, 0.5231], ["Ta", "4a", 0, 0, 0], ["Ta", "8d", 0.2188, 0.0022, 0.2836], ["O", "4c", 0.1918, 0.25, 0.3186], ["O", "4c", 0.2938, 0.25, 0.7959], ["O", "4c", 0.4364, 0.25, 0.5204], ["O", "8d", 0.0271, 0.0327, 0.1565], ["O", "8d", 0.0899, 0.017, 0.6657], ["O", "8d", 0.2165, 0.5278, 0.4568]], "relaxed_in": "r²SCAN", "starting_structure": "a measured one from the Crystallography Open Database"}, "values": {"static_permittivity": null, "electronic_permittivity": 5.16, "ionic_permittivity": null, "refractive_index": 2.27, "principal_refractive_indices": [2.22, 2.243, 2.347], "birefringence": 0.127, "reflectance_below_the_gap": 0.151, "electronic_polarisability_Å3_per_formula_unit": 22.0, "static_permittivity_tensor": null, "electronic_permittivity_tensor": [[5.03, 0, 0], [0, 5.51, 0], [0, 0, 4.93]], "born_charges_e": [{"site": "La", "mean": 4.53, "tensor": [[4.63, 0, -0.76], [0, 4.56, 0], [-0.71, 0, 4.39]]}, {"site": "Ta1", "mean": 7.45, "tensor": [[6.41, -0.5, -0.6], [-1.02, 7.82, -0.84], [-1.67, 0.2, 8.11]]}, {"site": "Ta2", "mean": 6.81, "tensor": [[6.68, -0.14, -0.03], [-0.28, 8.18, 0.63], [0.78, 0.05, 5.59]]}, {"site": "O1", "mean": -3.15, "tensor": [[-1.37, 0, 0.06], [0, -6.35, 0], [0, 0, -1.73]]}, {"site": "O2", "mean": -3.08, "tensor": [[-1.45, 0, -0.15], [0, -6.41, 0], [0, 0, -1.39]]}, {"site": "O3", "mean": -3.03, "tensor": [[-1.96, 0, 0.12], [0, -5.76, 0], [0.03, 0, -1.38]]}, {"site": "O4", "mean": -2.79, "tensor": [[-2.8, 0.05, -0.78], [0.13, -1.29, 0.01], [-0.39, -0.01, -4.28]]}, {"site": "O5", "mean": -2.54, "tensor": [[-3.47, 0.08, -0.95], [0.05, -1.62, 0.33], [-0.58, 0.45, -2.51]]}, {"site": "O6", "mean": -2.85, "tensor": [[-3.55, 0.33, -0.54], [0.37, -2.2, 0.3], [-0.6, 0.09, -2.79]]}], "infrared_active_frequencies_cm-1": [11, 22, 68, 77, 81, 108, 109, 114, 118, 130, 156, 159, 162, 178, 183, 192, 198, 199, 203, 204, 211, 216, 219, 233, 243, 257, 260, 271, 298, 298, 304, 313, 318, 322, 332, 340, 361, 362, 377, 378, 384, 393, 412, 431, 465, 469, 472, 481, 495, 496, 529, 537, 552, 568, 578, 618, 642, 675, 692, 749, 770, 902], "permittivity_that_each_adds": null, "other_optical_frequencies_cm-1": [14, 61, 63, 75, 79, 83, 85, 91, 94, 99, 106, 134, 134, 138, 142, 147, 147, 154, 183, 184, 187, 188, 199, 203, 211, 222, 225, 232, 236, 242, 244, 266, 278, 281, 283, 292, 296, 297, 303, 306, 306, 323, 328, 331, 333, 337, 348, 351, 364, 369, 388, 389, 390, 393, 410, 411, 420, 424, 427, 436, 447, 472, 476, 488, 521, 530, 540, 542, 551, 554, 571, 572, 579, 583, 602, 613, 637, 646, 653, 687, 692, 694, 729, 791, 826, 844, 869, 875, 889, 900, 906], "highest_polar_longitudinal_frequency_cm-1": 906}, "ground_state": {"method": "r²SCAN", "program": "dft", "energy_above_hull_meV_per_atom": 0, "magnetic_order": "none"}, "notes_on_the_results": {"notes": ["The static permittivity is too unsure to count as a result. A polar vibration, at 11 cm⁻¹, is too near zero to tell whether the crystal would distort, since for such a vibration a real frequency under 20 cm⁻¹ can't be told from an imaginary one. As calculated, the static permittivity would be 30.2 along a, 723 along b and 62.6 along c, with a mean of 272. The polar vibrations' mean frequency, weighted by what each adds and taken over inverse squares, is only roughly 12 cm⁻¹.", "The lowest optical vibration's kinetic energy is 95% Ta, and the highest one's 100% O.", "The structure's symmetry forbids piezoelectricity."]}, "run_times": {"this_property": ["r²SCAN DFPT Γ-point phonons, permittivity and Born charges with their ground state (52 atoms, 18 k-points, further k-points of its own for the field's response): 5.3 min on 16 vCPUs (AMD EPYC).", "r²SCAN DFPT Γ-point phonons with their ground state (52 atoms, 72 k-points): 11 min on 16 vCPUs (AMD EPYC).", "Together these used 4.2 vCPU-hours."]}}